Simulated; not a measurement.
{"step": "Pt(CH3)2(CO)2* → Pt(CH2)(CH3)(CO)2* + H*", "face": "Pt(111)", "about": "Part of a network of reactions for the thermal atomic layer deposition of Pt on itself. The slab was cut from the crystal at rev-vdW-DF2's lattice (a = 3.954 Å), and is 6.8 Å thick, with its lowest 50% of atoms held. In rev-vdW-DF2's tests of this slab with Cl, CO and an adatom, a finer k-mesh than the energies' moved an energy of adsorption by up to 0.02 eV (1.5%), a wider cell (where the site was the same) by 0.03 eV (1.7%), and more held layers by 0.04 eV (2.7%), where the percentages are of those energies' mean size.", "method": "Plane-wave PAW DFT in our DFT code. rev-vdW-DF2 made the structures and vibrations, from starts that learned potentials proposed, and r²SCAN+rVV10, optB88-vdW and RPBE are single points on those structures. optB88-vdW is close kin to rev-vdW-DF2, so their agreement shows little, and RPBE has no dispersion, so it binds large fragments too weakly. A star marks what is adsorbed. Each fragment is alone in its cell on a clean face, where a film that grows is crowded and rough. Energies are electronic, with no zero-point energy unless they say so. The slab is Pt76, with its lowest 38 atoms held, in a cell of 1.29 nm² by 25 Å, with a dipole correction. Its k-mesh is 2×2 shifted for structures and 3×3 shifted for energies, which are extrapolated from a Gaussian smearing of 0.2 eV. Each energy had a search for lower electronic states. rev-vdW-DF2's also tested for a magnet, and the other methods have spin only where it found one. Wavenumbers are with the slab held still, so by the reduced mass the stretch of a bond to one of its atoms is too low, by up to about half where that atom is much the lighter. Reactants and products are each at their lowest found, and apart, from runs that aren't among those timed here. For a metal complex that any cycle doses, a whole silane, H2, O2, O3 and N2O, that is only among the forms in which it lands from the gas. Free molecules and solids were relaxed in rev-vdW-DF2 too, in cells and meshes of their own, and each method has one cutoff for them and the slab. Atoms count as bonded within 1.22 times the sum of their covalent radii plus 0.1 Å, and hollows of different stacking aren't told apart.", "search": "The learned potential PET-MAD began 18 scans and 40 guesses with the bonds half made, and refined the lowest, which it also tried at 24 other places. Another learned potential climbed from 32 copies of the lowest tops. DFT tried 2 of the lowest paths, and a lower one may exist. Moves between sites and conformers are taken to be faster than the step. One calculator jumped between all these structures, which is the likely cause of any warning on its trajectory's energy.", "known_errors": ["Against 15 barriers of small molecules on Ru, Rh, Ir and NiAl, derived from measurements (three are those of functionals that match molecular beams, one of them RPBE), the mean absolute error was 0.41 eV (46% of the mean size) in rev-vdW-DF2, 0.50 (55%) in r²SCAN+rVV10, 0.35 (39%) in optB88-vdW and 0.16 (18%) in RPBE. On average rev-vdW-DF2 put the 7 from the gas 0.56 eV (77%) too low, the 5 splittings on the surface 0.29 eV (31%) too low and the 3 recombinations 0.28 eV (22%) too high. In rev-vdW-DF2, 29 differences between them of over 0.2 eV (0.87 on average) were 58% off, and 86% had the right sign. So rev-vdW-DF2 missed our pass mark (0.2 eV and 25%, with differences under 50% off and 85% right in sign). RPBE met it. Trends between faces are barely tested. No measured case had a halogen, a precursor or a large ligand, or was on Mo or a silicide.", "In all 26 whole reactions that were checked against tabulated enthalpies (of metal halides, carbonyls and RuO₄), all four methods put the way from the gaseous precursor to the film too far uphill, by a mean 1.6 to 1.9 eV a molecule (47% to 57% of the mean size). Their spread doesn't show this error, and how it's shared among the steps is unknown.", "A random 162 steps were searched again on PET-MAD alone, about three times as hard and from another seed. In rev-vdW-DF2 its top was over 0.1 eV lower (about 14% of a typical barrier) in 24, and that much higher in 11. Only 10 of the lower ones were converged saddles that lead to the products, and those were at most 0.5 eV lower.", "As a test of the program alone, VASP made r²SCAN+rVV10 single points on the same structures for 1099 steps of smaller fragments without spin. Its barriers differed from our DFT code's by a mean 0.004 eV (0.6% of their mean size), and by at most 0.03."], "outcome": "The top is a saddle that was converged on DFT's forces, with a negative curvature along its mode. DFT relaxations from its two sides gave the structures before and after it. Those could stop at 0.05 eV/Å, so either may be a shelf and no true minimum.", "top_above_the_reactants_eV": {"rev-vdW-DF2": 0.87, "r²SCAN+rVV10": 0.72, "optB88-vdW": 1.03, "RPBE": 1.19, "range": "0.47 eV, 49% of their mean size (0.31 eV without RPBE)"}, "top_above_the_free_molecule_eV": {"rev-vdW-DF2": -1.87, "r²SCAN+rVV10": -2.51, "optB88-vdW": -1.71, "RPBE": 0.09, "range": "2.60 eV, 168% of their mean size (0.80 eV without RPBE)", "signs": "differ, but only by RPBE's"}, "reaction_energy_eV": {"rev-vdW-DF2": -0.31, "r²SCAN+rVV10": -0.58, "optB88-vdW": -0.12, "RPBE": -0.05, "range": "0.53 eV, 200% of their mean size (0.46 eV without RPBE)", "signs": "agree"}, "rates": {"about": "By transition-state theory, at kT/h over the highest in free energy of the top and the two sides, with no tunnelling, diffusion or count of equivalent paths. Where two fragments meet, a constant is per site, and is to be multiplied by both coverages. The adsorbate's atoms vibrate harmonically on a rigid slab, with imaginary modes and those under 50 cm⁻¹ raised to that, which understates the entropy of what is loosely bound.", "°C": [200, 300, 400], "forward": {"rev-vdW-DF2_zero_point_change_to_the_top_eV": -0.16, "rev-vdW-DF2_prefactor_over_the_top_at_300_°C_per_s": "2.4e+12", "log10_rate_constant_per_s": {"rev-vdW-DF2": [4.7, 6.1, 7.1], "r²SCAN+rVV10": [6.4, 7.5, 8.2], "optB88-vdW": [3.0, 4.7, 5.9], "RPBE": [1.3, 3.3, 4.7], "range": [5.1, 4.2, 3.5], "range_without_RPBE": [3.4, 2.8, 2.3]}}, "backward": {"rev-vdW-DF2_zero_point_change_to_the_top_eV": 0.01, "rev-vdW-DF2_prefactor_over_the_top_at_300_°C_per_s": "2.9e+13", "log10_rate_constant_per_s": {"rev-vdW-DF2": [0.7, 3.0, 4.6], "r²SCAN+rVV10": [-0.5, 2.0, 3.8], "optB88-vdW": [1.0, 3.2, 4.8], "RPBE": [0.0, 2.5, 4.2], "range": [1.5, 1.2, 1.0], "range_without_RPBE": [1.5, 1.2, 1.0]}}, "from_the_gas": {"about": "Of an ideal gas that is trapped at every collision, and then either leaves or takes this step, on 15 sites a nm².", "collisions_per_site_and_s_at_10_Pa": [4800.0, 4400.0, 4000.0], "log10_chance_per_collision": {"rev-vdW-DF2": [0.0, 0.0, 0.0], "r²SCAN+rVV10": [0.0, 0.0, 0.0], "optB88-vdW": [0.0, 0.0, 0.0], "RPBE": [-5.9, -5.8, -5.7], "range": [5.9, 5.8, 5.7], "range_without_RPBE": [0.0, 0.0, 0.0]}}}, "in_rev-vdW-DF2": {"apart": {"Pt(CH3)2(CO)2*": "Pt to 4 Pt; C to 1 Pt (×2)", "Pt(CH2)(CH3)(CO)2*": "Pt to 3 Pt; C to 1 Pt (×2); C to 3 Pt", "H*": "H to 3 Pt"}, "along_the_path": {"before": {"eV_against_the_top_on_the_structures_mesh": -0.76, "parting_C6–H9_Å": 1.1, "bonded": "Pt to 3 Pt; C to 1 Pt (×2)"}, "top": {"eV_against_the_top_on_the_structures_mesh": 0.0, "parting_C6–H9_Å": 1.53, "bonded": "Pt to 3 Pt; C to 1 Pt (×3); H to 1 Pt"}, "after": {"eV_against_the_top_on_the_structures_mesh": -0.58, "parting_C6–H9_Å": 2.69, "bonded": "Pt to 3 Pt; C to 1 Pt (×3); H to 3 Pt"}}, "at_the_top": {"bonds_to_the_slab_Å": {"Pt1–Pt(s)": [2.62, 2.74, 2.94], "C6–Pt(s)": [2.2], "H9–Pt(s)": [1.62], "C10–Pt(s)": [1.97], "C12–Pt(s)": [1.93]}, "own_bonds_Å": {"Pt1–C2": 2.09, "Pt1–C6": 2.1, "Pt1–C10": 2.17, "C10–O11": 1.17, "Pt1–C12": 2.14, "C12–O13": 1.17}, "bader_charge_e": 0.01, "bader_charges_e": {"Pt1": 0.35, "C2": -0.13, "C6": -0.22, "C10": 0.91, "O11": -1.06, "C12": 0.94, "O13": -1.06}, "work_function_eV": {"clean": 5.95, "with_it": 5.51}, "d_band_centre_of_the_bonded_atoms_when_clean_eV": -2.18, "largest_move_of_a_slab_atom_Å": 0.27, "wavenumbers_cm-1": "766i 48 56 70 71 81 100 130 160 190 202 212 238 296 348 386 411 426 432 436 516 523 716 739 830 1015 1055 1185 1340 1389 1405 1856 1879 1928 2942 2956 3028 3055 3062", "structure_Å": "Pt1 0.00 0.00 2.10; C2 0.27 -1.60 3.40; H3 1.31 -1.93 3.40; H4 -0.39 -2.43 3.10; H5 -0.02 -1.24 4.40; C6 -2.07 -0.24 2.38; H7 -2.42 0.58 3.03; H8 -2.32 -1.22 2.80; H9 -3.41 -0.09 1.65; C10 2.14 0.34 2.20; O11 2.84 0.42 3.14; C12 -0.37 2.11 2.03; O13 -0.44 2.81 2.96; Pt(s) -0.08 -1.39 -0.12; Pt(s) -0.46 1.84 0.12; Pt(s) 2.23 0.46 0.24; Pt(s) -2.59 -0.09 0.25"}}, "doubts": ["Some of these results are doubtful; see the notes after them."], "notes_on_the_results": {"doubts": ["Pt(CH2)(CH3)(CO)2* has a ligand that touches its Pt only by another atom than the usual C, which is 2.86 Å away.", "Pt(CH2)(CH3)(CO)2* is 0.38 eV higher in rev-vdW-DF2 in the lowest pose found with no bond past the usual limit."]}, "run_times": ["a search for a fragment's poses with the learned potential PET-MAD (89 atoms): 1,714 s on 16 vCPUs (AMD EPYC).", "a search for a step's saddles with the learned potential PET-MAD (89 atoms): 835 s on 16 vCPUs (AMD EPYC).", "rev-vdW-DF2 search for a saddle and its ends in our DFT code, with the learned potential PET-MAD choosing the steps, 2 runs (89 atoms): 950 to 1,816 s each on 16 vCPUs (AMD EPYC, Intel Xeon).", "rev-vdW-DF2 relaxation of a slab in our DFT code (76 atoms): 85 s on 16 vCPUs (Intel Xeon).", "rev-vdW-DF2 single point on a slab in our DFT code, with a search for lower electronic states, 3 runs (76 to 89 atoms): 26 to 638 s each on 16 vCPUs (AMD EPYC, Intel Xeon).", "r²SCAN+rVV10 single point on a slab in our DFT code, with a search for lower electronic states, 2 runs (76 to 89 atoms): 201 to 931 s each on 16 vCPUs (AMD EPYC, Intel Xeon).", "optB88-vdW single point on a slab in our DFT code, with a search for lower electronic states, 2 runs (76 to 89 atoms): 103 to 106 s each on 16 vCPUs (AMD EPYC).", "RPBE single point on a slab in our DFT code, with a search for lower electronic states, 2 runs (76 to 89 atoms): 88 to 94 s each on 16 vCPUs (Intel Xeon).", "searches for saddles and their ends with a learned potential, and not DFT (89 atoms): 21 s on one shared H100.", "rev-vdW-DF2 force constants of an adsorbate by finite differences in our DFT code, 3 runs (89 atoms): 609 to 967 s each on 16 vCPUs (AMD EPYC, Intel Xeon)."]}